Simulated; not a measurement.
{"formula": "Sr2Ir3PtGa4", "space_group": "P-4m2", "property": "Bader charges", "method": {"name": "r²SCAN, with Bader's analysis of the density", "program": "our DFT code", "known_error": "In our tests on over 100 crystals, our DFT code's and VASP's mean charges of an element differed by 0.01 e in the median, and by about 0.3 e at most, in perchlorates, where our DFT code's match a calculation with all the electrons."}, "notes": ["Sites are numbered by element in the order of the structure's list, and are given only where an element's atoms differ by 0.05 e or more.", "A Bader charge is not an oxidation state: in a salt it's usually smaller, and in an alloy it also counts how the atoms share the space.", "Our own script averages the atoms' charges, and gives any maximum of the density on a bond between two like atoms of a non-metal or metalloid to those atoms.", "Electrons between the atoms, as in an electride, count as an atom's unless the density has a maximum there.", "The values leave out spin–orbit coupling."], "structure": {"cell": {"a": 4.293, "c": 10.347}, "sites": [["Sr", "2g", 0, 0.5, 0.2472], ["Ir", "1a", 0, 0, 0], ["Ir", "2g", 0, 0.5, 0.6279], ["Pt", "1b", 0.5, 0.5, 0], ["Ga", "1c", 0.5, 0.5, 0.5], ["Ga", "1d", 0, 0, 0.5], ["Ga", "2g", 0, 0.5, 0.8717]], "relaxed_in": "r²SCAN", "starting_structure": "a calculated one from the Alexandria database"}, "values": {"mean_charges_e": {"Sr": 1.42, "Ir": -1.27, "Pt": -0.96, "Ga": 0.48}, "charges_of_unlike_sites_e": {"Ir1": -0.93, "Ir2": -1.43}, "mean_basin_volumes_Å3": {"Sr": 17.2, "Ir": 25.5, "Pt": 22.9, "Ga": 14.2}}, "ground_state": {"method": "r²SCAN", "program": "our DFT code", "energy_above_hull_meV_per_atom": 33, "magnetic_order": "none"}, "repeats": [{"of": "Bader's analysis", "report": ["The program critic2 divided VASP's r²SCAN density of our DFT code's structure among the atoms by Bader's method.", "Bader charges, in e, as each element's mean: Sr +1.41, Ir −1.27, Pt −0.96 and Ga +0.48.", "Where an element's atoms differ, their charges by site are: Ir1 −0.93 and Ir2 −1.43."]}], "run_times": {"this_property": ["Our DFT code, r²SCAN single point with Bader charges (10 atoms, 486 k-points): 46 s on 4 vCPUs (AMD EPYC)."]}}